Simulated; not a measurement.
{"material": "amorphous B₅₀Si₅₀ at 2.318 g/cm³", "nominal_atomic_percent": {"B": 50.0, "Si": 50.0}, "how_its_cells_were_made": "Learned potentials (NEPs) cooled 6 melts of about 100 atoms (starting temperature 2300 to 2600 K) at 4.9 to 21 K/ps, at the stated density. Of several coolings of each, the amorphous one of lowest energy was annealed by the learned potential PET-MAD. The amorphous ones were 6 from NEP89. VASP, in r²SCAN+rVV10 without spin, then relaxed each glass's atoms at 0 K. Springs hindered gas molecules from forming while it was hot. The density is an input. So fast a quench leaves far more dangling bonds than a real film has, and the composition may really crystallise or unmix.", "cell": "Number 5 of 6. One cell's values scatter about the glass's.", "atoms_in_the_cell": {"B": 50, "Si": 50}, "structure": {"method": "A learned potential's quench, last relaxed in r²SCAN+rVV10 by our DFT code.", "cubic_cell_side_angstrom": 11.169, "positions_angstrom": {"B": [[7.63, 3.17, 9.08], [4.49, 3.87, 2.1], [1.38, 2.18, 3.9], [1.85, 8.46, 6.52], [0.7, 8.85, 1.52], [4.38, 2.8, 3.43], [3.95, 10.27, 0.75], [0.91, 8.69, 4.92], [3.03, 4.73, 1.89], [8.88, 1.92, 9.08], [2.45, 0.12, 0.8], [1.69, 8.55, 0.05], [3.04, 1.94, 4.33], [0.74, 8.44, 7.95], [1.53, 8.72, 3.14], [1.06, 10.2, 0.32], [2.83, 5.31, 0.3], [7.84, 4.4, 10.3], [3.41, 8.47, 0.42], [2.09, 7.77, 1.64], [0.29, 7.57, 6.45], [0.16, 2.6, 10.82], [3.43, 3.65, 0.6], [0.01, 10.03, 8.2], [3.92, 3.34, 4.96], [5.13, 3.39, 0.55], [2.69, 9.91, 10.78], [3.62, 2.0, 5.99], [5.58, 2.47, 2.21], [1.99, 6.08, 1.7], [1.73, 9.88, 7.64], [1.95, 5.14, 3.15], [8.16, 2.5, 10.71], [1.05, 3.76, 3.63], [10.57, 2.71, 8.87], [10.35, 8.52, 5.49], [10.63, 3.97, 0.51], [3.33, 10.85, 2.26], [10.29, 8.68, 7.23], [9.01, 3.29, 7.97], [8.86, 3.97, 0.4], [8.36, 4.72, 8.69], [5.45, 11.03, 0.45], [10.05, 1.5, 10.23], [9.79, 2.42, 0.59], [1.63, 10.2, 5.92], [9.51, 5.11, 10.23], [0.6, 11.15, 7.06], [10.16, 4.54, 8.57], [11.13, 4.18, 9.95]], "Si": [[8.46, 0.56, 5.88], [9.79, 7.14, 10.35], [10.89, 10.83, 10.07], [3.28, 0.08, 5.49], [9.96, 8.24, 1.26], [7.21, 6.23, 5.63], [9.29, 1.36, 2.26], [8.79, 7.66, 4.58], [0.57, 2.0, 7.33], [6.05, 5.04, 10.98], [8.69, 10.2, 1.72], [5.13, 9.3, 8.3], [1.62, 5.35, 9.89], [0.85, 7.52, 9.72], [4.6, 0.79, 3.3], [2.31, 5.02, 7.65], [4.21, 6.72, 10.75], [5.24, 7.46, 5.25], [2.24, 2.05, 0.08], [5.13, 9.76, 5.99], [5.02, 6.93, 8.48], [11.08, 0.85, 3.67], [9.04, 2.87, 5.99], [7.36, 9.21, 3.41], [1.21, 10.69, 2.36], [3.71, 1.58, 9.33], [3.2, 10.44, 8.93], [2.73, 2.71, 7.61], [7.73, 0.62, 8.1], [3.36, 6.98, 6.58], [10.58, 10.54, 5.5], [7.43, 2.79, 3.02], [3.66, 8.85, 2.42], [7.29, 9.73, 9.02], [0.1, 5.48, 6.94], [5.54, 7.73, 2.98], [7.96, 4.85, 2.01], [9.5, 6.46, 2.73], [0.05, 3.54, 5.51], [8.77, 8.07, 8.44], [6.52, 11.06, 4.64], [6.23, 1.74, 0.3], [0.13, 5.0, 2.19], [7.33, 6.27, 7.93], [7.11, 10.17, 0.08], [5.52, 2.66, 6.2], [5.92, 2.22, 8.44], [7.2, 3.87, 5.07], [5.7, 5.55, 2.06], [2.77, 5.02, 5.0]]}}, "density": {"method": "It's an input.", "g_per_cm3": 2.32}, "pressure": {"method": "The static pressure at that density, in r²SCAN+rVV10 by our DFT code.", "known_error": "It was within 1.5 GPa of VASP's in 19 films. It depends on the quench, and isn't a prediction of a deposited film's stress.", "gpa": -2.3}, "thermal_conductivity": {"method": "Calculated by the harmonic theory of Allen and Feldman, in r²SCAN+rVV10 without spin, by our plane-wave PAW DFT code. That relaxed the cell's atoms again at its volume, to 0.003 eV/Å, and found its force constants by perturbation theory, at 500 eV and the k-point (¼, ¼, ¼). They were interpolated to 4×4×4 wavevectors. The long-ranged forces of the Born charges are left out in this cell, where the filled and empty levels at that k-point, which may be a defect's, lie within 0.5 eV, and the levels there are smeared by 0.05 eV. A mode's diffusivity sums its couplings to the others by the heat flux, and we gave that sum's delta function a Gaussian's standard deviation of 1.4 meV, which is four spacings of the lower half of the modes. The modes have Bose–Einstein statistics, and the structure is frozen at every temperature. Anharmonicity, the long free paths of sound waves, any electrons' heat and a film's interfaces are left out.", "known_error": "It failed its check, and can read far too low. For 17 films of silicon nitride, silicon and carbon at room temperature, it gave a median 0.7 of the measured value, and 0.4 to 1.0 for eight in ten. It told them apart no better than one constant does. Hydrogenated silicon came out at a third of the measured value, and a bulk diamond-like carbon at under a tenth. Three carbon films read 0.8 to 1.5 at room temperature, and 0.4 to 0.9 at 100 K.", "cautions": ["Some of these results are doubtful; see the notes after them."], "at_300_k_w_per_m_k": 0.753, "along_x_y_and_z_at_300_k_w_per_m_k": [0.766, 0.802, 0.691], "by_temperature_w_per_m_k": {"100 K": 0.391, "150 K": 0.55, "200 K": 0.65, "250 K": 0.712, "300 K": 0.753, "400 K": 0.8, "500 K": 0.825, "600 K": 0.839}, "notes_on_the_results": {"cautions": ["In this cell, halving or doubling the Gaussian changes the value at 100 K by 17%."]}}, "run_times": ["r²SCAN+rVV10 relaxation, perturbation theory and Allen–Feldman sums in our DFT code (100 atoms): 401 s on 16 vCPUs (AMD EPYC)."]}